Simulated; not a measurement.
{"formula": "Hf3Zr2Al", "space_group": "Cmmm", "property": "relaxed structure and formation energy", "method": {"name": "r²SCAN", "program": "dft", "known_error": "On alloys and other crystals with few anions or none in our tests, it missed measured formation enthalpies by 0.05 eV per atom and volumes by 1.5% on average. Its competing phases and elements may have used any of our builds. Put on one zero, their energies agreed within 0.13 meV per atom in nine of ten, but about one magnetic run in fifty ended in another state."}, "notes": ["A learned potential took the relaxation's first steps, and DFT finished it. No distortion of lower symmetry was looked for, except any that an order of spins or orbitals brings, so the crystal may be unstable against one.", "The values with spin–orbit coupling rest on a further run, with no atom moved. All the others leave it out.", "The hull is built from a list of measured and predicted phases of these elements, in the same method. Most of those were relaxed by a learned potential and then loosely by DFT, which in a few left the potential's cell as it was.", "In our tests the cohesive energies of 22 transition metals missed by 0.4 eV per atom on average, and a compound carries its elements' errors in proportion.", "The states at the Fermi level are averaged over about 0.1 eV.", "A label such as Hf1 counts that element's sites, in the structure's order.", "The formation energy is relative to hcp Hf, ω-Zr (lower in r²SCAN than its usual form) and fcc Al.", "Our list of phases has no other structure of this formula, so none was compared."], "structure": {"cell": {"a": 4.388, "b": 13.401, "c": 4.358}, "sites": [["Hf", "2a", 0, 0, 0], ["Hf", "4i", 0, 0.3374, 0], ["Zr", "4j", 0, 0.1624, 0.5], ["Al", "2c", 0.5, 0, 0.5]], "relaxed_in": "r²SCAN", "before_relaxation": {"source": "a calculated one from the Alexandria database", "space_group": "Cmmm", "cell": {"a": 4.396, "b": 13.366, "c": 4.377}, "sites": [["Hf", "2a", 0, 0, 0], ["Hf", "4i", 0, 0.3371, 0], ["Zr", "4j", 0, 0.1621, 0.5], ["Al", "2c", 0.5, 0, 0.5]]}}, "values": {"formation_energy_eV_per_atom": -0.136, "energy_above_hull_meV_per_atom": 69, "cohesive_energy_eV_per_atom": 5.81, "band_gap_eV": 0.0, "states_at_fermi_level_per_eV_per_atom": 0.94, "unenhanced_sommerfeld_coefficient_mJ_per_K2_per_mol_of_atoms": 2.22, "density_g_per_cm3": 9.65, "volume_Å3_per_atom": 21.35, "magnetic_order": "none", "formation_energy_with_spin_orbit_eV_per_atom": -0.137, "band_gap_with_spin_orbit_eV": 0.0, "states_at_fermi_level_with_spin_orbit_per_eV_per_atom": 0.96, "dimensions_of_bonding": 3, "is_polar": false, "nearest_neighbours_Å": {"Hf–Al": 3.08, "Hf–Zr": 3.08}, "neighbours": {"Hf1": "4 Zr at 3.08 Å, 4 Hf at 3.09 Å and 4 Al at 3.09 Å [cuboctahedron]", "Hf2": "2 Al at 3.08 Å, 4 Hf (2 at 3.09 and 2 at 3.21 Å) and 6 Zr (4 at 3.09 and 2 at 3.20 Å) [cuboctahedron]", "Zr": "8 Hf (2 at 3.08, 4 at 3.09 and 2 at 3.20 Å), 2 Al at 3.09 Å and 2 Zr at 3.21 Å [cuboctahedron]", "Al": "8 Hf (4 at 3.08 and 4 at 3.09 Å) and 4 Zr at 3.09 Å [cuboctahedron]"}, "lowest_mixture_of_other_formulas": [{"formula": "Hf", "share_of_atoms": 0.444}, {"formula": "Zr4Al3", "space_group": "P6/mmm", "share_of_atoms": 0.389, "formation_energy_eV_per_atom": -0.512, "structure_is_from": "the Materials Project"}, {"formula": "HfZr2", "space_group": "P6/mmm", "share_of_atoms": 0.167, "formation_energy_eV_per_atom": -0.03, "structure_is_from": "OQMD"}], "energy_above_that_mixture_meV_per_atom": 69}, "notes_on_the_results": {"notes": ["No lower state came from starting with parallel or opposed spins."]}, "run_times": {"relaxation_and_ground_state": ["The learned potential PET-MAD, first guess at the structure, which DFT may not use (6 atoms): 11 s on 4 vCPUs (Intel Xeon).", "r²SCAN single point, 17 runs: from 11 s (6 atoms, 270 k-points, light settings) to 50 s (12 atoms, 135 k-points, spin-polarised, light settings) on 4 vCPUs (Intel Xeon), summing to 8.5 min.", "r²SCAN relaxation (6 atoms, 288 k-points, 6 steps): 26 s on 4 vCPUs (Intel Xeon).", "r²SCAN single point with band energies (6 atoms, 324 k-points, bands at 286 k-points): 10 s on 16 vCPUs (Intel Xeon).", "r²SCAN single point with density of states (6 atoms, 189 k-points, 1,512-point k-mesh for the density of states): 20 s on 4 vCPUs (Intel Xeon).", "r²SCAN+SOC single point with density of states (6 atoms, 189 k-points, 1,512-point k-mesh for the density of states): 15 s on 16 vCPUs (AMD EPYC).", "Together these used 44 vCPU-minutes."]}}